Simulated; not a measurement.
{"property": "migration barrier of a dopant or an impurity", "host": "Ti", "host_structure": "hcp", "guest": "In", "defect": "In on a site of Ti, paired with a vacancy of Ti", "definition": "The highest point of the lowest path that was found on which the guest can travel without end in at least one direction, counted from the defect's lowest form (a form is a relaxed local minimum). As for diffusion in equilibrium, the path needn't pass through that form, though a guest that starts there has to get out of it first. Only paths on which the vacancy stays within 4.2 Å of the guest's site count, so the path has any way that the vacancy needs round the guest as well as their exchange. It leaves out the energy to form the vacancy.", "method": "Plane-wave PAW DFT in our DFT code, on the host's r²SCAN lattice, with the supercell fixed and all atoms free. Forms were relaxed from many starts and joined by climbing-image elastic bands, in r²SCAN at 420 eV, in 96 sites with 2×2×2 k-points. In all it took 10 relaxations and 19 bands in r²SCAN. r²SCAN's barrier is from single points on the deciding structures, at 520 eV with 4×4×3 k-points. It has no spin polarisation. There is no zero-point, thermal, spin–orbit or added dispersion term.", "known_errors": "r²SCAN missed 10 measured activation energies of solutes in Cu and Al by 0.23 eV on average (at worst 0.56 too low). No other host was checked. The search can miss a lower form or path. A second one, with other random starts and twice the effort, moved 3 of 97 barriers by over 0.1 eV. VASP, on the same structures, came within 0.02 eV of 18 r²SCAN barriers of closed-shell defects in hosts with a gap, on average, and 0.11 at worst.", "migration_barrier_eV": {"r2SCAN": 0.69}, "r2SCAN_barrier_is_for_travel": "within the (0 0 1) plane", "highest_hop_in_which_the_guest_moves": {"top_over_the_lowest_form_eV": {"r2SCAN": 0.6}, "top_over_its_own_lower_end_in_r2SCAN_as_relaxed_eV": 0.55}, "diffusion_by_thermal_vacancies": {"about": "The activation energy is the formation energy, less the binding (positive if they attract), plus the migration barrier, all in r²SCAN.", "r2SCAN_vacancy_formation_eV": 2.34, "r2SCAN_binding_of_the_lowest_pair_eV": 0.17, "r2SCAN_activation_energy_eV": 2.86}, "directions": {"about": "These are r²SCAN's as relaxed, and those by extent count from form A. Directions and planes are in the conventional cell, and stand for their equivalents, which together may span more dimensions than one path does. All but the lowest had a lighter search, and so are upper bounds.", "r2SCAN_barriers_by_extent_of_travel_eV": {"within the (0 0 1) plane": 0.64, "in all three dimensions": 0.81}}, "path": {"about": "Structures and energies here are r²SCAN's as relaxed, before the final single points, and energies count from form A. A letter stands for all of a form's copies by symmetry, and a hop may be taken either way. Up to five of the lowest forms are listed, with those on the path. Other atoms than those named may lie well off their sites.", "forms": {"A": {"r2SCAN_energy_eV": 0.0, "is": "In on a site of Ti, with a site of Ti empty 2.9 Å from its own. Nearest to the guest are 11 Ti at 2.89 to 2.98 Å."}, "B": {"r2SCAN_energy_eV": 0.05, "is": "In on a site of Ti, with a site of Ti empty 2.9 Å from its own. Nearest to the guest are 11 Ti at 2.87 to 3.08 Å."}, "C": {"r2SCAN_energy_eV": 0.13, "is": "In on a site of Ti, with a site of Ti empty 4.1 Å from its own. Nearest to the guest are 12 Ti at 2.89 to 2.98 Å."}}, "hops": [{"hop": 1, "between": ["A", "C"], "largest_moves": "Ti by 3.1 Å", "r2SCAN_energies_along_it_eV": [0.0, 0.11, 0.37, 0.53, 0.58, 0.64, 0.52, 0.26, 0.13], "is_the_highest": true}, {"hop": 2, "between": ["B", "C"], "largest_moves": "Ti by 2.8 Å", "r2SCAN_energies_along_it_eV": [0.05, 0.11, 0.27, 0.52, 0.62, 0.51, 0.28, 0.14]}, {"hop": 3, "between": ["B", "B"], "largest_moves": "In by 2.6 Å", "r2SCAN_energies_along_it_eV": [0.05, 0.14, 0.45, 0.6, 0.57, 0.35, 0.1, 0.05]}], "a_sequence_of_hops_that_repeats": [1, 2, 3, 2, 1], "at_the_highest_saddle": "Nearest to the guest are 12 Ti at 2.88 to 3.01 Å."}, "r2SCAN_as_relaxed_by_sites_in_the_supercell_eV": {"96": 0.64}, "structures": {"about": "The cells are the host's r²SCAN ones. The atoms are those within 4.5 Å of the guest, in Å from it, as r²SCAN relaxed them. The saddle needn't lie beside the lowest form.", "space_group": "P6_3/mmc (194)", "conventional_cell_ang": [[2.935, 0.0, 0.0], [-1.468, 2.542, 0.0], [0.0, 0.0, 4.639]], "supercell_ang": [[11.742, 0.0, 0.0], [-5.871, 10.168, 0.0], [0.0, 0.0, 13.918]], "lowest_form": ["In 0.00 0.00 0.00", "Ti -1.51 -0.89 2.29", "Ti 0.02 1.75 2.29", "Ti 2.91 0.05 -0.04", "Ti 1.41 -2.54 -0.04", "Ti 1.48 -0.85 -2.37", "Ti -1.50 -2.56 -0.11", "Ti 1.47 2.58 -0.11", "Ti -1.51 -0.83 -2.42", "Ti -0.03 1.72 -2.43", "Ti -1.52 2.56 -0.07", "Ti -2.98 0.04 -0.07", "Ti -0.09 -3.40 2.26", "Ti 2.90 1.78 2.26", "Ti -2.97 1.72 2.27", "Ti 2.93 1.71 -2.44", "Ti -0.01 -3.39 -2.44", "Ti -2.99 1.73 -2.42"], "highest_saddle": ["In 0.00 0.00 0.00", "Ti 0.16 1.69 2.32", "Ti -1.43 -2.51 -0.02", "Ti 2.89 0.08 0.04", "Ti 1.50 -0.75 -2.39", "Ti -1.69 -0.58 2.32", "Ti -1.49 -0.81 -2.41", "Ti -0.02 1.75 -2.37", "Ti 0.71 -1.59 2.38", "Ti -1.50 2.57 0.00", "Ti -3.00 0.12 -0.11", "Ti 1.56 -2.56 -0.18", "Ti 1.51 2.61 -0.08", "Ti -0.02 -3.37 -2.35", "Ti 2.95 1.81 2.30", "Ti 2.98 1.74 -2.39", "Ti -3.04 1.78 2.30", "Ti -2.96 1.81 -2.40"]}, "warnings_in_any_run_including_those_set_aside": {"cutoff_below_recommended": "The cutoff of 420 eV is below the recommended 500 eV."}, "run_times": ["a stretch of the search, which is many r²SCAN relaxations and elastic bands, in our DFT code, 3 runs (95 atoms): 6,492 to 7,246 s each on 16 vCPUs (AMD EPYC).", "r²SCAN single point, at the higher cutoff and on the finer mesh, in our DFT code, 8 runs (95 atoms): 253 to 275 s each on 16 vCPUs (AMD EPYC).", "r²SCAN relaxation and single point of a cell without the pair, in our DFT code, 3 runs (95 to 96 atoms): 348 to 453 s each on 16 vCPUs (AMD EPYC)."]}